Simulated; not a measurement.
{"molecule": "C2F5CH=CH2", "what": "The cross section and rate for the ionisation of 3,3,4,4,4-pentafluoro-1-butene by electrons, with its polarisability, in the gas", "formula": "C4H3F5", "smiles": "C=CC(F)(F)C(F)(F)F", "about": "Each species is calculated as one molecule in vacuum, in its lowest form found. Molecules are chosen to fill series, and some have never been made.", "series": ["The ions of unsaturated hydrofluorocarbons with four or five carbons, in the gas"], "method": {"structure": "The lowest form found of the neutral, a singlet, from starts that the learned potential OrbMol-v2 proposed. It was relaxed in ωB97X-D3(BJ), in PySCF.", "cross_section": "The binary-encounter-Bethe (BEB) model of Kim and Rudd (Phys. Rev. A 50, 3954), a formula with no fitted constant, on the binding and kinetic energies of Hartree–Fock orbitals from PySCF 2.15.1. Those are in def2-TZVP. The level with the largest share (99%) of the orbital that ωB97X-D3(BJ)'s ion lacks is moved to ωB97M-V's vertical ionisation energy, as is any that lies above that, and the others keep Hartree–Fock's energies, which are often too deep. The rates depend strongly on those levels, so they're rougher than the peak. It's the total over all the ions that a collision gives, but leaves out excitation followed by autoionisation. Orbitals of like energies are listed together.", "on_G₀W₀'s_levels": "The same sum, on ωB97X-D3(BJ)'s orbitals in that basis, with their binding energies from PySCF's G₀W₀ (density-fitted, by analytic continuation), and with no level moved. Each estimates a band of the photoelectron spectrum, without spin–orbit coupling, though beyond about 20 eV a real band often breaks up into satellites. Levels that DFT puts deeper than 40 eV only keep DFT's energies, and are marked so. A level's make-up is Löwdin's, in the free atoms' orbitals.", "dipole_and_polarisability": "ωB97M-V without its VV10 term, in PySCF, with all electrons in x2c-TZVPPall and diffuse functions. The polarisability is the electronic part alone, from the dipole in small static fields."}, "checks_against_measurements": ["On 13 measured peak cross sections of main-group molecules (etchants, CO2 and halides of Si, Ga, Ge and Sn), BEB on Hartree–Fock's levels is off by a mean of 1.54 Å² (20.6%), and it misses the limits that were set beforehand (20% in values, 50% in their differences, and 85% of those with the right sign). Its mean signed error is -9.8%, and its largest is 3.71 Å². Its differences between related molecules are 38% off, and 10 of the 11 that are clearly not zero have the right sign. On those 13, BEB on G₀W₀'s levels is off by 22.7%, and misses the limits too. On 7 more (alcohols, oxides of nitrogen and C2H2), which are too few to judge, the two are off by 12.5% and 20.6%, or 16.1% and 19.5% with a rough value for SiMe4.", "The rates, and the cross sections away from the peak, aren't checked.", "On 240 measured photoelectron bands up to 20 eV, of 50 small closed-shell molecules with no metal (matched in order), G₀W₀ is off by a mean of 0.24 eV (1.6%) and at most 1.0 eV, which passes the limit of 3% that was set beforehand. On 58 measured first bands of closed shells, many with heavy atoms, G₀W₀ is off by a mean of 0.15 eV (1.3%) and at most 0.5 eV, which passes the limit of 3% that was set beforehand. Radicals' aren't checked.", "On 16 measured polarisabilities (of hydrides, halides, three metallocenes and OsO4), ωB97M-V is off by a mean of 0.31 Å³ (3.6%), which passes the limit of 6% that was set beforehand, as do its trends. Its mean signed error is -2.2%, and its largest is 0.93 Å³. Its differences between related molecules are 11% off, and 23 of the 23 that are clearly not zero have the right sign."], "vertical_ionisation_energy_eV": {"ωB97M-V": 11.24, "PBE0-D3(BJ)": 11.15, "r²SCAN-D4": 11.01, "B2GP-PLYP-D3(BJ)": 11.31, "CCSD(T)": 11.5}, "Hartree–Fock_orbitals_[binding_eV,kinetic_eV,electrons]": [[11.4, 29.8, 2, "moved to the ionisation energy"], [14.5, 54.4, 2], [15.8, 53.4, 2], [17.2, 58.9, 2], [17.6, 66.3, 2], [17.9, 82.0, 2], [18.3, 92.1, 4], [18.6, 86.6, 2], [19.0, 84.2, 2], [19.7, 84.5, 6], [20.6, 56.9, 2], [21.5, 73.1, 2], [22.5, 67.0, 2], [23.1, 72.5, 4], [23.6, 56.0, 2], [25.7, 72.2, 2], [28.4, 58.9, 2], [30.6, 50.0, 2], [44.7, 105.1, 6], [46.0, 95.6, 2], [47.6, 90.4, 2], [308.3, 436.0, 6], [313.6, 436.4, 2], [716.9, 1013.3, 10]], "BEB_cross_section_Å²": {"12 eV": 0.0782, "15 eV": 0.413, "20 eV": 1.44, "30 eV": 4.72, "50 eV": 8.72, "70 eV": 10.4, "100 eV": 11.2, "200 eV": 10.2, "500 eV": 6.67, "1000 eV": 4.24}, "its_peak": {"eV": 110, "Å²": 11.2}, "BEB_rate_coefficient_for_Maxwellian_electrons_m³_per_s": {"kT = 2 eV": {"value": 6.4e-17, "with_the_methods'_highest_and_lowest_ionisation_energies": [5.6e-17, 7.3e-17]}, "kT = 3 eV": {"value": 6.9e-16, "with_the_methods'_highest_and_lowest_ionisation_energies": [6.4e-16, 7.4e-16]}, "kT = 5 eV": {"value": 6.2e-15, "with_the_methods'_highest_and_lowest_ionisation_energies": [6e-15, 6.5e-15]}, "kT = 10 eV": {"value": 4.6e-14, "with_the_methods'_highest_and_lowest_ionisation_energies": [4.5e-14, 4.7e-14]}}, "on_G₀W₀'s_levels": {"G₀W₀_levels_[binding_eV,kinetic_eV,electrons,make-up]": [[11.4, 33.2, 2, "92% C 2p"], [13.2, 69.3, 2, "49% F 2p, 37% C 2p"], [14.6, 51.0, 2, "38% C 2p, 29% F 2p"], [15.5, 94.4, 4, "98% F 2p"], [15.6, 70.8, 2, "61% F 2p, 28% C 2p"], [15.8, 84.3, 2, "86% F 2p"], [16.4, 89.0, 4, "96% F 2p"], [16.7, 57.8, 2, "44% F 2p, 39% C 2p"], [17.3, 82.7, 6, "93% F 2p"], [18.5, 50.2, 2, "40% C 2p, 35% F 2p"], [19.5, 73.7, 2, "70% F 2p, 20% C 2p"], [20.3, 69.1, 2, "59% F 2p"], [20.9, 68.7, 2, "63% F 2p, 26% C 2p"], [20.9, 76.2, 2, "72% F 2p"], [21.2, 55.0, 2, "37% F 2p, 36% C 2p"], [23.0, 74.2, 2, "48% F 2p"], [25.1, 60.5, 2, "35% C 2s, 24% C 2p"], [26.6, 50.9, 2, "56% C 2s, 20% C 2p"], [38.5, 105.5, 6, "82% F 2s"], [39.8, 94.4, 2, "72% F 2s"], [40.1, 88.5, 2, "67% F 2s, 22% C 2s", "DFT's"], [282.1, 435.5, 6, "99% C 1s", "DFT's"], [286.9, 435.9, 2, "100% C 1s", "DFT's"], [675.0, 1012.8, 10, "100% F 1s", "DFT's"]], "BEB_cross_section_Å²": {"12 eV": 0.0536, "15 eV": 0.436, "20 eV": 2.14, "30 eV": 6.19, "50 eV": 10.7, "70 eV": 12.5, "100 eV": 13.2, "200 eV": 11.8, "500 eV": 7.64, "1000 eV": 4.83}, "its_peak": {"eV": 105, "Å²": 13.2}, "BEB_rate_coefficient_for_Maxwellian_electrons_m³_per_s": {"kT = 2 eV": 7.3e-17, "kT = 3 eV": 8.8e-16, "kT = 5 eV": 8.2e-15, "kT = 10 eV": 6e-14}, "agreement": "Its first level, at 11.42 eV, is 2% above ωB97M-V's vertical ionisation energy. Its peak is 18% above that on Hartree–Fock's levels, and its rate at kT = 3 eV is 27% above theirs."}, "in_ωB97M-V": {"dipole_moment_D": 2.51, "mean_polarisability_Å³": 8.09}, "atoms_in_ωB97X-D3(BJ)_Å": "C 0.000 0.000 0.000; C -1.022 -0.437 -0.716; C -2.313 -0.887 -0.101; F -2.231 -0.982 1.248; F -2.656 -2.113 -0.582; C -3.498 0.061 -0.414; F -3.635 0.197 -1.740; F -3.278 1.268 0.113; F -4.639 -0.417 0.081; H 0.921 0.309 -0.480; H -0.049 0.059 1.081; H -0.991 -0.500 -1.798", "run_times": ["ωB97X-D3(BJ) relaxations of a neutral species, with its vibrations, and its single points in four functionals and with spin–orbit coupling, and its ions at that structure, its Hartree–Fock orbitals and its dipole in small fields, in PySCF (12 atoms): 822 s on 8 vCPUs (AMD EPYC).", "ωB97X-D3(BJ) single points of a neutral and its cation, with the neutral's Hartree–Fock orbitals and G0W0 levels, in PySCF (12 atoms): 61 s on 8 vCPUs (Intel Xeon)."]}